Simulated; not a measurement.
{"formula": "Na3Cd2Cl7", "space_group": "Cmc2_1", "property": "Bader charges", "method": {"name": "r²SCAN, with Bader's analysis of the density", "program": "our DFT code", "known_error": "In our tests on over 100 crystals, our DFT code's and VASP's mean charges of an element differed by 0.01 e in the median, and by about 0.3 e at most, in perchlorates, where our DFT code's match a calculation with all the electrons."}, "notes": ["Sites are numbered by element in the order of the structure's list, and are given only where an element's atoms differ by 0.05 e or more.", "A Bader charge is not an oxidation state: in a salt it's usually smaller, and in an alloy it also counts how the atoms share the space.", "Our own script averages the atoms' charges, and gives any maximum of the density on a bond between two like atoms of a non-metal or metalloid to those atoms.", "The remaining notes are on the crystal's structure and ground state.", "The gap of a halide in r²SCAN is typically 25 to 35% too narrow, by our tests."], "values": {"mean_charges_e": {"Na": 0.89, "Cd": 1.23, "Cl": -0.73}, "charges_of_unlike_sites_e": {"Cl1": -0.71, "Cl2": -0.73, "Cl3": -0.72, "Cl4": -0.76}, "mean_basin_volumes_Å3": {"Na": 9.8, "Cd": 15.9, "Cl": 32.4}}, "structure": {"cell": {"a": 23.464, "b": 6.773, "c": 7.24}, "sites": [["Na", "4a", 0, 0.2245, 0], ["Na", "8b", 0.1918, 0.2501, 0.1828], ["Cd", "8b", 0.1049, 0.2477, 0.5897], ["Cl", "4a", 0, 0.385, 0.6381], ["Cl", "8b", 0.0752, 0.0728, 0.2715], ["Cl", "8b", 0.1337, 0.4353, 0.8953], ["Cl", "8b", 0.2068, 0.1196, 0.54]], "relaxed_in": "r²SCAN", "starting_structure": "a calculated one from the Alexandria database"}, "ground_state": {"method": "r²SCAN", "program": "our DFT code", "energy_above_hull_meV_per_atom": 21, "magnetic_order": "none"}, "run_times": {"this_property": ["Our DFT code, r²SCAN single point with Bader charges (24 atoms, 72 k-points): 33 s on 16 vCPUs (Intel Xeon)."]}}